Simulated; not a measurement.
{"formula": "(NH4)2B12H12", "space_group": "Fm-3", "property": "spin–orbit splittings at the band edges", "method": {"name": "r²SCAN with spin–orbit coupling", "program": "dft", "known_error": "In our tests on 11 semiconductors with no atom heavier than tellurium, r²SCAN's split-off energies were typically 5% under the measured ones (in Carrier and Wei, arXiv:cond-mat/0403409), while its gaps are usually too narrow, and its spin splittings have had only one test against measurement (Sakano et al., arXiv:1205.3005)."}, "notes": ["The bands, and so the gap, were made self-consistent with spin–orbit coupling, with no atom moved.", "The crystal has an inversion, which with time reversal keeps every level twofold, so no band's spins are split.", "Coordinates of k are in the reciprocal axes of the conventional cell.", "The remaining notes are on the crystal's structure and ground state.", "In a crystal of molecules, the gap in r²SCAN+rVV10 was typically 35 to 45% narrower than by G₀W₀ in our tests."], "values": {"r²SCAN_gap_without_the_coupling_eV": 6.28, "r²SCAN_gap_with_the_coupling_eV": 6.28, "valence_top_at": "near k = (1, 0.17, 0)", "conduction_bottom_at": "Γ", "valence_spin_splitting_meV": 0, "valence_spin_splitting_coefficient_α_eV_Å": 0, "conduction_spin_splitting_meV": 0, "conduction_spin_splitting_coefficient_α_eV_Å": 0}, "structure": {"cell": {"a": 10.742}, "sites": [["N", "8c", 0.25, 0.25, 0.25], ["H", "32f", 0.1949, 0.1949, 0.1949], ["H", "48h", 0, 0.1395, 0.2297], ["B", "48h", 0, 0.0823, 0.1341]], "relaxed_in": "r²SCAN+rVV10", "starting_structure": "a measured one from the Crystallography Open Database"}, "ground_state": {"method": "r²SCAN+rVV10", "program": "dft", "energy_above_hull_meV_per_atom": 0, "magnetic_order": "none"}, "notes_on_the_results": {"notes": ["Without the coupling, neither edge is a threefold level that lies clear of the other bands, so no split-off energy is given."]}, "run_times": {"this_property": ["r²SCAN single point, 2 runs (34 atoms): 5 s (3×3×3 k-mesh) and 10 s (5×5×5 k-mesh) on 4 vCPUs (AMD EPYC).", "r²SCAN single point with band energies (34 atoms, 3×3×3 k-mesh, bands at 19 k-points): 5 s on 16 vCPUs (AMD EPYC).", "r²SCAN single point with band energies (34 atoms, 3×3×3 k-mesh, bands at 6 k-points): 8 s on 4 vCPUs (AMD EPYC).", "r²SCAN+SOC single point with band energies (34 atoms, 3×3×3 k-mesh, with a search for the band edges over many further k-points): 6 s on 16 vCPUs (AMD EPYC).", "Together these used 4.5 vCPU-minutes."]}}